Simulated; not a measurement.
{"formula": "VFeB", "space_group": "P-62m", "property": "magnetic moments under pressure", "method": {"name": "r²SCAN, from cells of slightly less and more volume with the shape and atoms relaxed, at 0 K", "program": "dft", "known_error": "In our tests of r²SCAN on three strongly magnetic metals, the net moment's fall with pressure was within 12% of the measured one in two of them, but three times too small in YFe₂, and in 29 crystals whose d ln m/d ln V was 1 or more, another meta-GGA found no magnetic order in half, and typically differed by a factor of two in the rest."}, "notes": ["The remaining notes are on the crystal's structure and ground state.", "r²SCAN puts the magnetic metals Cr, Fe and Co too low in energy beside many of their compounds, so one that has been made can seem unstable, most of all where that element is among its competing phases.", "A non-collinear magnetic order, of which none was calculated, may be lower.", "r²SCAN can give a metal moments that are too large, or that the real one lacks, and can choose the wrong order."], "structure": {"cell": {"a": 5.758, "c": 2.974}, "sites": [["V", "3f", 0.4106, 0, 0], ["Fe", "3g", 0.7497, 0, 0.5], ["B", "1a", 0, 0, 0], ["B", "2d", "1/3", "2/3", 0.5]], "relaxed_in": "r²SCAN", "starting_structure": "a guess, made by putting other elements into another crystal's structure, and relaxing or resizing it with learned potentials"}, "values": {"log_moment_slope_with_log_volume": 3.86, "hydrostatic_bulk_modulus_GPa": 248}, "ground_state": {"method": "r²SCAN", "program": "dft", "energy_above_hull_meV_per_atom": 111, "magnetic_order": "antiferromagnetic"}, "notes_on_the_results": {"notes": ["With 2% less and more volume (steps of 0.02 in ln V), and the shape and atoms relaxed, in the same magnetic order, the pressure changes by +5.22 and −4.69 GPa, which is a bulk modulus of 248 GPa. Each 1% of volume changes a by 0.34% and c by 0.33%.", "The integral of the spin density's size, which is 0.62 μB per atom, changes by −7.54% when squeezed and by +7.89% when stretched, so d ln m/d ln V is 3.86."]}, "run_times": {"this_property": ["r²SCAN relaxation in a fixed cell, 8 runs (18 atoms, 504 k-points, spin-polarised): from 39 s (3 steps) to 73 s (4 steps) on 16 vCPUs (AMD EPYC), summing to 7.6 min."]}}